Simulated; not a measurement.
{"formula": "Th2Se5", "space_group": "Pbcn", "property": "relaxed structure and ground state", "method": {"name": "PBE", "program": "dft", "in_general": "The crystal is relaxed with density functional theory in a plane-wave PAW code, using PBE, a GGA functional, with spin. DFT starts from a learned potential's guess (PET-MAD or PET-OMat) where that lies near the starting structure, and from the starting structure too where the guess goes far. A few collinear magnetic orders are tried wherever a moment survives, and the relaxation keeps the starting symmetry unless such an order lowers it. All this is at 0 K, for perfectly ordered crystals, without zero-point energy, spin–orbit coupling, a Hubbard U or long-range dispersion forces."}, "notes": ["Thorium has no stable isotope, so this crystal is radioactive."], "structure": {"cell": {"a": 8.017, "b": 10.77, "c": 8.024}, "sites": [["Th", "8d", 0.259, 0.1472, -0.0093], ["Se", "4c", 0, 0.7502, 0.25], ["Se", "8d", 0.1127, 0.103, 0.3623], ["Se", "8d", 0.1306, 0.393, 0.1186]], "relaxed_in": "PBE", "starting_structure": "a measured one from the Crystallography Open Database", "before_relaxation": {"space_group": "Pbcn", "cell": {"a": 7.922, "b": 10.715, "c": 7.938}, "sites": [["Th", "8d", 0.245, 0.147, 0.007], ["Se", "4c", 0, 0.755, 0.25], ["Se", "8d", 0.1, 0.112, 0.372], ["Se", "8d", 0.14, 0.4, 0.129]]}}, "values": {"volume_Å3_per_atom": 24.74, "density_g_per_cm3": 8.23, "formation_energy_eV_per_atom": -1.543, "band_gap_eV": 0.63, "least_direct_gap_eV": 0.68, "magnetic_order": "none"}, "measured": ["Measured at an unlisted temperature: a = 7.922 Å, b = 10.715 Å and c = 7.938 Å (Zeitschrift für Kristallographie 214, 341, 1999; COD 8103517). The relaxed volume is 2.8% larger. In the measured cell, the relaxed fractional coordinates put every atom within 0.17 Å of its measured place."], "notes_on_the_results": {"notes": ["Relaxed Th₂Se₅: space group Pbcn, 28 atoms in the primitive cell, 24.74 Å³ per atom, 8.23 g/cm³", "Neighbours: Th has 10 Se at 3.02 to 3.24 Å. Se1 has 4 Th (2 at 3.04 and 2 at 3.05 Å). Se2 has 2 Se at 2.55 and 2.91 Å and 4 Th (1 at 3.06, 1 at 3.11 and 2 at 3.24 Å). Se3 has 2 Se at 2.91 and 2.97 Å and 4 Th (1 at 3.02, 1 at 3.05 and 2 at 3.14 Å).", "DFT ends in this structure both from the starting structure and from a learned potential's guess.", "Formation energy: −1.543 eV per atom, from fcc Th (space group Fm-3m) and trigonal Se (space group P3_121).", "Magnetism: no moments survive from a start with parallel spins.", "Band gap (PBE): 0.63 eV, indirect, from a point near k = (0.44, 0.5, 0.06) to a point near k = (0.33, 0.04, 0.18). At their nearest, the two edges' k-points lie 0.29 Å⁻¹ apart. The least direct gap is 0.68 eV, at a point near k = (0.41, 0, 0.09). Here k is in the reciprocal axes of the conventional cell."]}, "run_times": {"this_calculation": ["The learned potential PET-MAD, first guess at the structure, which DFT may not use (28 atoms): 11 s on 4 vCPUs (Intel Xeon).", "PBE single point, 2 runs (28 atoms, 3×3×3 k-mesh, spin-polarised): 1.8 to 1.9 min each on 4 vCPUs (Intel Xeon).", "PBE relaxation, 4 runs (28 atoms): from 17 s to 72 s (both of those: 3×3×3 k-mesh, 6 steps) on 16 vCPUs, summing to 2.5 min.", "PBE relaxation (28 atoms, 8 k-points, 7 steps): 71 s on 4 vCPUs (Intel Xeon).", "PBE single point with band energies, 6 runs (28 atoms, 36 k-points): from 23 s (bands at 28 k-points) to 57 s (bands at 73 k-points) on 16 vCPUs, summing to 4.2 min.", "Together these used 2.1 vCPU-hours."]}}